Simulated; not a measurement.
{"formula": "Ag2PO4", "space_group": "I4/mmm", "property": "Bader charges", "method": {"name": "r²SCAN, with Bader's analysis of the density", "program": "our DFT code", "known_error": "In our tests on over 100 crystals, our DFT code's and VASP's mean charges of an element differed by 0.01 e in the median, and by about 0.3 e at most, in perchlorates, where our DFT code's match a calculation with all the electrons."}, "notes": ["A Bader charge is not an oxidation state: in a salt it's usually smaller, and in an alloy it also counts how the atoms share the space.", "Our own script averages the atoms' charges, and gives any maximum of the density on a bond between two like atoms of a non-metal or metalloid to those atoms.", "Electrons between the atoms, as in an electride, count as an atom's unless the density has a maximum there.", "The remaining notes are on the crystal's structure and ground state.", "Without a U, r²SCAN can turn an insulating oxide or halide with moments into a metal.", "r²SCAN can give a metal moments that are too large, or that the real one lacks, and can choose the wrong order."], "caution": "The crystal's structure or ground state is in some doubt; see the notes after the results.", "values": {"mean_charges_e": {"Ag": 0.88, "P": 3.86, "O": -1.4}, "mean_basin_volumes_Å3": {"Ag": 22.2, "P": 2.9, "O": 15.7}}, "structure": {"cell": {"a": 7.297, "c": 8.998}, "sites": [["Ag", "8h", 0.2112, 0.2112, 0], ["P", "4d", 0, 0.5, 0.25], ["O", "16n", 0, 0.323, 0.1566]], "relaxed_in": "r²SCAN", "starting_structure": "a calculated one from the Alexandria database"}, "ground_state": {"method": "r²SCAN", "program": "our DFT code", "energy_above_hull_meV_per_atom": 114, "magnetic_order": "ferromagnetic", "kind_of_order_is_decided_in_this_method": false}, "notes_on_the_results": {"notes": ["The basins leave out 8% of the cell, where the density is under 0.001 electrons per bohr³.", "The remaining notes are on the crystal's structure and ground state.", "The crystal lies 114 meV per atom above another structure of this formula, one built by analogy with a form of Ag₂SO₄, in space group Fddd.", "The magnetic order is undecided, since the lowest states are too close to rank with confidence."]}, "run_times": {"this_property": ["Our DFT code, r²SCAN single point with Bader charges (14 atoms, 384 k-points, spin-polarised): 34 s on 16 vCPUs (Intel Xeon)."]}}